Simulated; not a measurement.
{"formula": "BiTa3(PO4)6", "space_group": "R3", "property": "piezoelectric response", "method": {"name": "r²SCAN, from the Berry phases and stresses of strained cells, the Born charges and the vibrations at Γ, at 0 K", "program": "dft", "known_error": "In our tests of r²SCAN on three crystals like wurtzite, d₃₃ was 2 to 20% from the measured one, and a soft crystal's coefficients, or those whose electrons' and atoms' parts largely cancel, can be much further off."}, "notes": ["The coefficients are the independent ones of one domain, in Voigt's notation, with x along a and y in the plane of a and b. e is for a held strain, and d for a free crystal. Both change sign in the inverted crystal.", "The values leave out spin–orbit coupling.", "The remaining notes are on the crystal's structure and ground state.", "With spin–orbit coupling a gap in r²SCAN is usually too narrow, so it needn't be nearer the real one than the gap without."], "values": {"largest_longitudinal_e_C_per_m2": 0.19, "largest_longitudinal_d_pC_per_N": 1.8, "largest_shear_d_pC_per_N": 3.7, "size_of_hydrostatic_d_pC_per_N": 2.3, "largest_longitudinal_g_mV_m_per_N": 19.5, "largest_thickness_coupling_k2_percent": 0.3, "largest_shear_thickness_coupling_k2_percent": 0.3, "largest_clamped_film_e31f_C_per_m2": 0.19, "largest_harvesting_figure_GPa": 0.4, "e_C_per_m2": {"e11": -0.03, "e14": -0.04, "e15": 0.05, "e22": 0.11, "e31": 0.2, "e33": 0.05}, "d_pC_per_N": {"d11": -0.7, "d14": -1.1, "d15": 0.0, "d22": 1.3, "d31": 2.0, "d33": -1.7}, "elastic_constants_GPa": {"C11": 108, "C12": 30.0, "C13": 43.8, "C33": 74.6, "C44": 48.8, "C14": -16.3, "C15": -1.4}}, "structure": {"cell": {"a": 8.741, "c": 22.483}, "sites": [["Bi", "3a", 0, 0, 0.0001], ["Ta", "3a", 0, 0, 0.2223], ["Ta", "3a", 0, 0, 0.5051], ["Ta", "3a", 0, 0, 0.7221], ["P", "9b", 0.0451, 0.6669, 0.7816], ["P", "9b", 0.0772, 0.3852, 0.2802], ["O", "9b", 0.0201, 0.1874, 0.2745], ["O", "9b", 0.0241, 0.82, 0.4611], ["O", "9b", 0.0597, 0.8491, 0.77], ["O", "9b", 0.0676, 0.834, 0.0629], ["O", "9b", 0.1586, 0.4093, 0.6146], ["O", "9b", 0.158, 0.6873, 0.8374], ["O", "9b", 0.1905, 0.4702, 0.2248], ["O", "9b", 0.1951, 0.4597, 0.3361]], "relaxed_in": "r²SCAN", "starting_structure": "a guess, made by putting other elements into another crystal's structure, and relaxing or resizing it with learned potentials"}, "ground_state": {"method": "r²SCAN", "program": "dft", "energy_above_hull_meV_per_atom": 0, "magnetic_order": "none"}, "notes_on_the_results": {"notes": ["The longitudinal e is largest in size along (x, y, z) = (0.09, 0.88, 0.46), at +0.19 C/m². Of that, +0.01 comes from the electrons with the atoms held, and +0.18 from the atoms' shifts, to which the vibration at 935 cm⁻¹ (67% O and 33% P, by kinetic energy) gives +0.15.", "A plate's most nearly longitudinal thickness vibration has a coupling k² of up to 0.3%, with the plate's normal along (x, y, z) = (0.10, 0.86, 0.49). Along it, the static permittivity with the cell held is 10.3, and the stiffness against stretching is 139 GPa. A shear thickness vibration's k² is up to 0.3%, with the normal along (x, y, z) = (0.09, 0.72, 0.69). Its motion is along (x, y, z) = (−0.20, −0.57, 0.80), with an e of 0.07 C/m² in size and a stiffness at zero field of 21.1 GPa. The static permittivity along that normal is 10.1.", "In a film that its substrate holds in the plane, the transverse coefficient e₃₁,f, which is the charge on its faces for a stretch in the plane, is up to 0.19 C/m² in size, with the film's normal along (x, y, z) = (0.49, 0.15, 0.86). With that normal, e₃₁,f is +0.19 C/m² for a stretch along (x, y, z) = (−0.30, 0.95, 0.01), against +0.07 for one across that. Of the +0.19, +0.10 comes from the electrons with the atoms held, and +0.09 from the atoms' shifts, to which the vibration at 1132 cm⁻¹ (62% O and 38% P, by kinetic energy) gives +0.14. The harvesting figure e₃₁,f²/ε is up to 0.40 GPa, with the normal along (x, y, z) = (0.48, 0.14, 0.87), where the film's relative permittivity is 10.0.", "In size, the largest longitudinal d is 1.8 pC/N, along (x, y, z) = (0.15, 0.95, 0.27). The largest voltage coefficient g of a plate with electrodes on its faces, which is d over the free crystal's permittivity, both along its normal, is 19.5 mV m/N, along (x, y, z) = (0.15, 0.95, 0.28). The largest shear coefficient of any cut is 3.7 pC/N in size, with the field along (x, y, z) = (0.00, 0.66, 0.75), and the shear in a plane that contains the field. The hydrostatic coefficient, which is the polarisation that an equal pressure on all sides gives, is 2.3 pC/N in size. For a field along the polar axis, in whichever sense gives the larger result, the least of the three principal strain coefficients is −1.7 pC/N.", "The remaining notes are on the crystal's structure and ground state.", "Without spin–orbit coupling, a wide gap in r²SCAN of an oxide of Bi is typically within about 10% of the measured edge of absorption."]}, "run_times": {"this_property": ["r²SCAN DFPT Γ-point phonons, permittivity and Born charges with their ground state (34 atoms, 25 k-points, further k-points of its own for the field's response): 4.2 min on 16 vCPUs (Intel Xeon).", "r²SCAN single point with Berry-phase polarisation (34 atoms, 3×3×3 k-mesh): 41 s on 4 vCPUs (Intel Xeon).", "r²SCAN single point with Berry-phase polarisation, 4 runs (34 atoms, 3×3×3 k-mesh): 18 to 22 s each on 16 vCPUs (Intel Xeon), summing to 79 s.", "Together these used 92 vCPU-minutes."]}}